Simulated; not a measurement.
{"formula": "Y5Os4Ge10", "space_group": "P4/mbm", "property": "relaxed structure and formation energy", "method": {"name": "r²SCAN", "program": "dft", "known_error": "On alloys and other crystals with few anions or none in our tests, it missed measured formation enthalpies by 0.05 eV per atom and volumes by 1.5% on average. Its competing phases and elements may have used any of our builds. Put on one zero, their energies agreed within 0.13 meV per atom in nine of ten, but about one magnetic run in fifty ended in another state."}, "notes": ["A learned potential took the relaxation's first steps, and DFT finished it. No distortion of lower symmetry was looked for, except any that an order of spins or orbitals brings, so the crystal may be unstable against one.", "The values with spin–orbit coupling rest on a further run, with no atom moved. All the others leave it out.", "The hull is built from a list of measured and predicted phases of these elements, in the same method. Most of those were relaxed by a learned potential and then loosely by DFT, which in a few left the potential's cell as it was.", "In our tests the cohesive energies of 22 transition metals missed by 0.4 eV per atom on average, and a compound carries its elements' errors in proportion.", "The states at the Fermi level are averaged over about 0.1 eV.", "A label such as Y1 counts that element's sites, in the structure's order.", "The formation energy is relative to hcp Y (ferromagnetic in r²SCAN, unlike the real metal; the moments lower that metal by about 40 meV per Y atom), hcp Os and diamond Ge.", "Our list of phases has no other structure of this formula, so none was compared."], "structure": {"cell": {"a": 13.039, "c": 4.313}, "sites": [["Y", "2a", 0, 0, 0], ["Y", "4h", 0.1171, 0.6171, 0.5], ["Y", "4h", 0.3269, 0.8269, 0.5], ["Os", "8i", 0.0191, 0.2463, 0], ["Ge", "4g", 0.4318, 0.9318, 0], ["Ge", "8i", 0.1639, 0.8004, 0], ["Ge", "8j", 0.0079, 0.1592, 0.5]], "relaxed_in": "r²SCAN", "before_relaxation": {"source": "a calculated one from the Materials Project", "space_group": "P4/mbm", "cell": {"a": 13.033, "c": 4.318}, "sites": [["Y", "2a", 0, 0, 0], ["Y", "4h", 0.1172, 0.6172, 0.5], ["Y", "4h", 0.3273, 0.8273, 0.5], ["Os", "8i", 0.019, 0.2464, 0], ["Ge", "4g", 0.432, 0.932, 0], ["Ge", "8i", 0.1641, 0.8006, 0], ["Ge", "8j", 0.0077, 0.1591, 0.5]]}}, "values": {"formation_energy_eV_per_atom": -0.597, "energy_above_hull_meV_per_atom": 7, "cohesive_energy_eV_per_atom": 5.43, "band_gap_eV": 0.0, "states_at_fermi_level_per_eV_per_atom": 0.53, "unenhanced_sommerfeld_coefficient_mJ_per_K2_per_mol_of_atoms": 1.25, "density_g_per_cm3": 8.75, "volume_Å3_per_atom": 19.3, "magnetic_order": "none", "formation_energy_with_spin_orbit_eV_per_atom": -0.594, "band_gap_with_spin_orbit_eV": 0.0, "states_at_fermi_level_with_spin_orbit_per_eV_per_atom": 0.52, "dimensions_of_bonding": 3, "is_polar": false, "nearest_neighbours_Å": {"Os–Ge": 2.44, "Y–Ge": 2.9}, "neighbours": {"Y1": "12 Ge (8 at 2.99 and 4 at 3.37 Å) and 4 Os at 3.22 Å", "Y2": "10 Ge (4 at 3.28, 4 at 3.30 and 2 at 3.34 Å), 4 Os at 3.31 Å and 3 Y (2 at 3.85 and 1 at 3.87 Å)", "Y3": "8 Ge (2 at 2.90, 4 at 3.05 and 2 at 3.07 Å), 4 Os at 3.13 Å and 3 Y (2 at 3.85 and 1 at 3.87 Å)", "Os": "5 Ge at 2.44 to 2.59 Å and 5 Y (2 at 3.13, 1 at 3.22 and 2 at 3.31 Å)", "Ge1": "2 Os at 2.50 Å, 1 Ge at 2.51 Å and 6 Y (2 at 2.90 and 4 at 3.30 Å)", "Ge2": "2 Os at 2.46 and 2.59 Å, 1 Ge at 2.52 Å and 5 Y (2 at 3.05, 2 at 3.28 and 1 at 3.37 Å) [4 more Ge at 3.15 to 3.30 Å]", "Ge3": "2 Os at 2.44 Å (124° apart), 6 Ge (2 at 2.94, 2 at 3.15 and 2 at 3.30 Å) and 4 Y (2 at 2.99, 1 at 3.07 and 1 at 3.34 Å)"}, "lowest_mixture_of_other_formulas": [{"formula": "Y2Os3Ge5", "space_group": "C2/c", "share_of_atoms": 0.702, "formation_energy_eV_per_atom": -0.503, "structure_is_from": "our own calculations"}, {"formula": "Y2Ge3", "space_group": "Fmmm", "share_of_atoms": 0.263, "formation_energy_eV_per_atom": -0.826, "structure_is_from": "our own calculations"}, {"formula": "YGe", "space_group": "Cmcm", "share_of_atoms": 0.035, "formation_energy_eV_per_atom": -0.977, "structure_is_from": "the Materials Project"}], "energy_above_that_mixture_meV_per_atom": 7}, "notes_on_the_results": {"notes": ["The relaxed crystal is itself among the listed phases, one from the Materials Project, and the Materials Project or the COD lists a sample in its space group.", "No lower state came from starting with parallel or opposed spins."]}, "run_times": {"relaxation_and_ground_state": ["The learned potential PET-MAD, first guess at the structure, which DFT may not use (38 atoms): 10 s on 4 vCPUs (AMD EPYC).", "r²SCAN single point (38 atoms, 12 k-points, spin-polarised): 61 s on 4 vCPUs (Intel Xeon).", "r²SCAN single point, 10 runs: from 19 s (38 atoms, 72 k-points, light settings) to 88 s (76 atoms, 36 k-points, spin-polarised, light settings) on 16 vCPUs (Intel Xeon), summing to 8.2 min.", "r²SCAN relaxation (38 atoms, 81 k-points, 6 steps): 54 s on 16 vCPUs (Intel Xeon).", "r²SCAN single point with band energies (38 atoms, 81 k-points, bands at 56 k-points): 54 s on 16 vCPUs (Intel Xeon).", "r²SCAN single point with density of states (38 atoms, 32 k-points, 256-point k-mesh for the density of states): 29 s on 16 vCPUs (Intel Xeon).", "r²SCAN+SOC single point with density of states (38 atoms, 32 k-points, 256-point k-mesh for the density of states): 2.6 min on 16 vCPUs (Intel Xeon).", "Together these used 3.6 vCPU-hours."]}}